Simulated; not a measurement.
{"series": "The ions of ZrCl₄₋ₙ(NEt2)ₙ, in the gas", "what_changes": "the number of Cl ligands that NEt2 replaces, n", "about": "These values are gathered from the members' own records, and the series may have further members that aren't given here. A pair of members is compared in the methods that have both. The methods disagree on it if two put it in opposite orders, each by more than any stated margin, and it's otherwise too close to tell if one is within that margin. Signs are counted likewise. A percentage is null where the mean size is within the margin. Agreement between methods doesn't show that they're right.", "quantities": [{"quantity": "the vertical ionisation energy, in eV", "methods_and_checks": ["Single points in PySCF, in a triple-zeta basis with diffuse functions (quadruple zeta for CCSD(T)), on ωB97X-D3(BJ) structures, with a shared spin–orbit shift and, unless the value is vertical, zero-point energy. A member may never have been made. The check that follows covers only the members that are marked as within it. On 24 measured vertical ionisation energies of transition metals' compounds (d⁰ and d¹⁰ halides and oxides, metallocenes and two carbonyls), ωB97M-V is off by a mean of 0.22 eV (2.3%), which passes the limit of 5% that was set beforehand, as do its trends."], "members": [{"member": "ZrCl4", "note": "It's within the check.", "ωB97M-V": 11.99, "PBE0-D3(BJ)": 11.48, "r²SCAN-D4": 11.17, "B2GP-PLYP-D3(BJ)": 11.8, "CCSD(T)": 12.01}, {"member": "ZrCl3(NEt2)", "ωB97M-V": 9.05, "PBE0-D3(BJ)": 8.86, "r²SCAN-D4": 8.72, "B2GP-PLYP-D3(BJ)": 9.09}, {"member": "Zr(NEt2)4", "ωB97M-V": 7.14, "PBE0-D3(BJ)": 6.7, "r²SCAN-D4": 6.38, "B2GP-PLYP-D3(BJ)": 7.06}], "agreement": {"margin": 0.05, "all methods": {"on_each_member's_sign": {"agree": 3, "disagree": 0}, "on_each_pair's_order": {"agree": 3, "disagree": 0}}, "PBE0-D3(BJ) against ωB97M-V": {"on_each_member's_sign": {"agree": 3, "disagree": 0}, "on_each_pair's_order": {"agree": 3, "disagree": 0}, "mean_difference": -0.38, "mean_absolute_difference_as_percent_of_the_mean_size": 4.0, "mean_absolute_difference_in_changes_between_members_as_percent_of_their_mean_size": 6.6}, "r²SCAN-D4 against ωB97M-V": {"on_each_member's_sign": {"agree": 3, "disagree": 0}, "on_each_pair's_order": {"agree": 3, "disagree": 0}, "mean_difference": -0.637, "mean_absolute_difference_as_percent_of_the_mean_size": 6.8, "mean_absolute_difference_in_changes_between_members_as_percent_of_their_mean_size": 10.1}, "B2GP-PLYP-D3(BJ) against ωB97M-V": {"on_each_member's_sign": {"agree": 3, "disagree": 0}, "on_each_pair's_order": {"agree": 3, "disagree": 0}, "mean_difference": -0.0767, "mean_absolute_difference_as_percent_of_the_mean_size": 1.1, "mean_absolute_difference_in_changes_between_members_as_percent_of_their_mean_size": 4.7}}}, {"quantity": "the adiabatic ionisation energy, in eV", "methods_and_checks": ["Single points in PySCF, in a triple-zeta basis with diffuse functions (quadruple zeta for CCSD(T)), on ωB97X-D3(BJ) structures, with a shared spin–orbit shift and, unless the value is vertical, zero-point energy. A member may never have been made. Each ion has the lowest form that any start reached. Other isomers weren't searched for, and may lie lower. The check that follows covers only the members that are marked as within it. On 23 measured adiabatic ionisation energies of transition metals' compounds (small oxides, carbonyls, Cp compounds and three monofluorides), ωB97M-V is off by a mean of 0.22 eV (2.9%), which passes the limit of 5% that was set beforehand, as do its trends."], "members": [{"member": "ZrCl4", "ωB97M-V": 11.3, "PBE0-D3(BJ)": 11.11, "r²SCAN-D4": 11.08, "B2GP-PLYP-D3(BJ)": 11.29, "CCSD(T)": 11.4}, {"member": "ZrCl3(NEt2)", "ωB97M-V": 8.34, "PBE0-D3(BJ)": 8.2, "r²SCAN-D4": 8.12, "B2GP-PLYP-D3(BJ)": 8.39}, {"member": "Zr(NEt2)4", "ωB97M-V": 6.65, "PBE0-D3(BJ)": 6.46, "r²SCAN-D4": 6.3, "B2GP-PLYP-D3(BJ)": 6.59}], "agreement": {"margin": 0.05, "all methods": {"on_each_member's_sign": {"agree": 3, "disagree": 0}, "on_each_pair's_order": {"agree": 3, "disagree": 0}}, "PBE0-D3(BJ) against ωB97M-V": {"on_each_member's_sign": {"agree": 3, "disagree": 0}, "on_each_pair's_order": {"agree": 3, "disagree": 0}, "mean_difference": -0.173, "mean_absolute_difference_as_percent_of_the_mean_size": 2.0, "mean_absolute_difference_in_changes_between_members_as_percent_of_their_mean_size": 1.1}, "r²SCAN-D4 against ωB97M-V": {"on_each_member's_sign": {"agree": 3, "disagree": 0}, "on_each_pair's_order": {"agree": 3, "disagree": 0}, "mean_difference": -0.263, "mean_absolute_difference_as_percent_of_the_mean_size": 3.0, "mean_absolute_difference_in_changes_between_members_as_percent_of_their_mean_size": 2.8}, "B2GP-PLYP-D3(BJ) against ωB97M-V": {"on_each_member's_sign": {"agree": 3, "disagree": 0}, "on_each_pair's_order": {"agree": 3, "disagree": 0}, "mean_difference": -0.00667, "mean_absolute_difference_as_percent_of_the_mean_size": 0.5, "mean_absolute_difference_in_changes_between_members_as_percent_of_their_mean_size": 2.4}}}, {"quantity": "the adiabatic electron affinity, in eV", "methods_and_checks": ["Single points in PySCF, in a triple-zeta basis with diffuse functions (quadruple zeta for CCSD(T)), on ωB97X-D3(BJ) structures, with a shared spin–orbit shift and, unless the value is vertical, zero-point energy. A member may never have been made. Each ion has the lowest form that any start reached. Other isomers weren't searched for, and may lie lower. The check that follows covers only the members that are marked as within it. On 36 measured adiabatic electron affinities of transition metals' compounds (mostly oxides and carbonyls, with only two halides), ωB97M-V is off by a mean of 0.20 eV (9.8%), which passes the limit of 12% that was set beforehand, as do its trends."], "members": [{"member": "ZrCl4", "ωB97M-V": 1.69, "PBE0-D3(BJ)": 1.58, "r²SCAN-D4": 1.51, "B2GP-PLYP-D3(BJ)": 1.53, "CCSD(T)": 1.57}, {"member": "ZrCl3(NEt2)", "ωB97M-V": 1.12, "PBE0-D3(BJ)": 1.04, "r²SCAN-D4": 1.02, "B2GP-PLYP-D3(BJ)": 0.94}, {"member": "Zr(NEt2)4", "note": "In ωB97M-V the anion lies above the neutral and a free electron, so it's at best metastable. Zr(NEt2)4⁻ holds its electron so weakly that more diffuse functions might bind it markedly more.", "ωB97M-V": -0.28, "PBE0-D3(BJ)": -0.33, "r²SCAN-D4": -0.18, "B2GP-PLYP-D3(BJ)": -0.52}], "agreement": {"margin": 0.05, "all methods": {"on_each_member's_sign": {"agree": 3, "disagree": 0}, "on_each_pair's_order": {"agree": 3, "disagree": 0}}, "PBE0-D3(BJ) against ωB97M-V": {"on_each_member's_sign": {"agree": 3, "disagree": 0}, "on_each_pair's_order": {"agree": 3, "disagree": 0}, "mean_difference": -0.08, "mean_absolute_difference_as_percent_of_the_mean_size": 7.8, "mean_absolute_difference_in_changes_between_members_as_percent_of_their_mean_size": 3.0}, "r²SCAN-D4 against ωB97M-V": {"on_each_member's_sign": {"agree": 3, "disagree": 0}, "on_each_pair's_order": {"agree": 3, "disagree": 0}, "mean_difference": -0.06, "mean_absolute_difference_as_percent_of_the_mean_size": 12.3, "mean_absolute_difference_in_changes_between_members_as_percent_of_their_mean_size": 14.2}, "B2GP-PLYP-D3(BJ) against ωB97M-V": {"on_each_member's_sign": {"agree": 3, "disagree": 0}, "on_each_pair's_order": {"agree": 3, "disagree": 0}, "mean_difference": -0.193, "mean_absolute_difference_as_percent_of_the_mean_size": 18.8, "mean_absolute_difference_in_changes_between_members_as_percent_of_their_mean_size": 4.1}}}, {"quantity": "the peak of the total cross section for ionisation by electrons, in Å²", "methods_and_checks": ["The binary-encounter-Bethe (BEB) model, on PySCF's Hartree–Fock orbitals with its threshold moved to DFT's ionisation energy, or on G₀W₀'s levels from ωB97X-D3(BJ). Both have core potentials beyond Ne. On 1 measured peak cross section of a transition metal's compound, BEB on Hartree–Fock's levels is off by 0.30 Å² (2.0%), but that is too few to judge."], "members": [{"member": "ZrCl4", "BEB on Hartree–Fock's levels": 15.4, "BEB on G₀W₀'s levels": 17.3}, {"member": "ZrCl3(NEt2)", "BEB on Hartree–Fock's levels": 24.7, "BEB on G₀W₀'s levels": 28.3}, {"member": "Zr(NEt2)4", "BEB on Hartree–Fock's levels": 55.7}], "agreement": {"BEB on G₀W₀'s levels against BEB on Hartree–Fock's levels": {"on_each_member's_sign": {"agree": 2, "disagree": 0}, "on_each_pair's_order": {"agree": 1, "disagree": 0}, "mean_difference": 2.75, "mean_absolute_difference_as_percent_of_the_mean_size": 13.7, "mean_absolute_difference_in_changes_between_members_as_percent_of_their_mean_size": 18.3}}}, {"quantity": "the mean static electronic polarisability, in Å³", "methods_and_checks": ["ωB97M-V without its VV10 term, in PySCF, with all electrons in x2c-TZVPPall and diffuse functions. The polarisability is the electronic part alone, from the dipole in small static fields. The check that follows covers only the members that are marked as within it. On 16 measured polarisabilities (of hydrides, halides, three metallocenes and OsO4), ωB97M-V is off by a mean of 0.31 Å³ (3.6%), which passes the limit of 6% that was set beforehand, as do its trends."], "members": [{"member": "ZrCl4", "ωB97M-V": 14.3}, {"member": "ZrCl3(NEt2)", "ωB97M-V": 21.1}, {"member": "Zr(NEt2)4", "ωB97M-V": 41.3}]}]}